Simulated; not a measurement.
{"formula": "Pd6Au5Al", "space_group": "Immm", "property": "orbital make-up of the electronic states", "method": {"name": "r²SCAN, with Löwdin's projections of the states", "program": "our DFT code", "known_error": "In our tests on 61 crystals, our DFT code and VASP agreed within 0.05 eV on a centre and 1 point on a share nine times in ten, but another choice of orbitals often changes a share by 10 to 60% of itself, and typically moves a centre by 0.1 eV, or by 0.3 for an early metal's d and 0.7 for a metal's p."}, "notes": ["Our DFT code projects the states on free atoms' orbitals, made orthogonal by Löwdin's method, and our own script averages over energy, so counts and shares are approximate.", "A shell's centre is the mean energy of the middle 80% of its filled states, over all its element's atoms, and its marks are the means around their 10% and 90% points. Its count includes its share of the bonds, so a formally empty shell has one too.", "Energies are from the Fermi level, and states are counted down to −12 eV, or −17 for Al 3p. A shell may have gaps between its marks, so its centre is a mean and needn't be a level. Weight in a distant band can pull a mark far out, and the centre too.", "Densities of states are of both spins, and are converged to about 5%, except beside narrow peaks and in dips. Those at the Fermi level are averaged over about 0.1 eV, so beside a steep edge they take in its tail.", "The rest of the states lies in shells that aren't named, such as most elements' outer s, or in no orbital, as between the atoms. Most metals' empty p shells aren't projected on, so their neighbours' counts and shares take in part of that weight.", "These states are calculated without spin–orbit coupling, which would split Au 5d."], "structure": {"cell": {"a": 4.318, "b": 6.933, "c": 12.757}, "sites": [["Pd", "4g", 0, 0.2823, 0], ["Pd", "8l", 0, 0.2324, 0.3427], ["Au", "2b", 0, 0.5, 0.5], ["Au", "4i", 0, 0, 0.1598], ["Au", "4j", 0.5, 0, 0.3189], ["Al", "2c", 0.5, 0.5, 0]], "relaxed_in": "r²SCAN", "starting_structure": "a calculated one from the Alexandria database"}, "values": {"filled_shells": {"Pd 4d": {"electrons_per_atom": 9.4, "centre_eV": -2.41, "lower_mark_eV": -5.0, "upper_mark_eV": -0.8}, "Au 5d": {"electrons_per_atom": 9.7, "centre_eV": -3.93, "lower_mark_eV": -5.6, "upper_mark_eV": -1.4}, "Al 3p": {"electrons_per_atom": 2.0, "centre_eV": -4.02, "lower_mark_eV": -6.3, "upper_mark_eV": -1.2}}, "states_at_the_fermi_level_per_eV_per_atom": 0.27, "mean_states_per_eV_per_atom_in_ranges_from_the_fermi_level": {"−1.5 to 0 eV": 1.33, "−0.3 to 0 eV": 0.33, "0 to 0.3 eV": 0.25, "0 to 1.5 eV": 0.27}, "shares_at_the_fermi_level_percent": {"Pd 4d": 40, "Au 5d": 16, "Al 3p": 8, "the rest": 36}, "states_at_the_fermi_level_per_eV_per_atom_of_its_element": {"Pd 4d": 0.22, "Au 5d": 0.11, "Al 3p": 0.25}}, "ground_state": {"method": "r²SCAN", "program": "our DFT code", "energy_above_hull_meV_per_atom": 0, "magnetic_order": "none"}, "notes_on_the_results": {"notes": ["Within 1.5 eV of the Fermi level the density of states, per eV and atom and averaged over about 0.1 eV, is highest (2.26) at the lower end of that range. Within 1.5 eV of the Fermi level it is lowest (0.22) at +0.45 eV."]}, "run_times": {"this_property": ["Our DFT code, r²SCAN single point with density of states (12 atoms, 9×9×9 k-mesh, 16×16×16 k-mesh for the density of states): 68 s on 16 vCPUs (AMD EPYC)."]}}